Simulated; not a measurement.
{"formula": "ZnNiScO4", "space_group": "C2/c", "property": "effective masses", "method": {"name": "r²SCAN+U without spin–orbit coupling or phonons, as the bare bands' conductivity masses, averaged over each edge's carriers at 300 K", "program": "The DFT code and BoltzTraP2 26.3.1", "known_error": "We have no test on magnets, whose masses depend strongly on the functional and the U."}, "notes": ["A carrier's mass is the harmonic mean over directions.", "The distance to the next band is the least at one k-point, among the states within 0.1 eV of the edge.", "The moments are held in their order, which a real crystal may have lost at 300 K. Another order, even of nearly the same energy, can halve or double a heavy mass.", "These masses can depend strongly on the U, and with the same U two codes differed by a quarter in one of our tests. Real carriers in such a crystal may hop as small polarons, which are left out.", "Coordinates of k are in the reciprocal axes of the conventional cell.", "The remaining notes are on the crystal's structure and ground state.", "In our tests on oxides, the gap in r²SCAN with a U missed measured ones by 0.5 eV on average, and was about as often too wide as too narrow.", "r²SCAN+U can choose the wrong magnetic order, or give one to a crystal that really has none.", "With a U, an order of the d orbitals can distort a crystal far more than it really does."], "caution": "Some of these results are doubtful; see the notes after them.", "values": {"electron_mass_mₑ": 1.6, "electron_masses_by_direction_mₑ": {"at 3° from a": 1.3, "along b": 1.8, "at 3° from the normal to the ab plane": 1.9}, "electron_density_of_states_mass_mₑ": 2.3, "effective_density_of_conduction_states_at_300_K_per_cm3": 9e+19, "conduction_bottom_at": "near k = (0.98, 0.01, −0.74)", "distance_to_the_next_conduction_band_of_its_spin_eV": 1.51, "hole_mass_mₑ": 1.9, "hole_masses_by_direction_mₑ": {"at 11° from the normal to the ab plane": 1.1, "at 11° from a": 2.2, "along b": 5.4}, "hole_density_of_states_mass_mₑ": 2.6, "effective_density_of_valence_states_at_300_K_per_cm3": 1e+20, "valence_top_at": "Γ", "distance_to_the_next_valence_band_of_its_spin_eV": 0.5}, "structure": {"cell": {"a": 8.385, "b": 8.226, "c": 6.03, "beta": 133.01}, "sites": [["Zn", "4e", 0, 0.3657, 0.25], ["Ni", "4a", 0, 0, 0], ["Sc", "4c", 0.25, 0.25, 0], ["O", "8f", 0.0088, 0.2316, 0.5258], ["O", "8f", 0.2268, 0.0018, 0.4919]], "relaxed_in": "r²SCAN+U (U = 2.4 eV on Ni)", "starting_structure": "a calculated one from the Alexandria database"}, "ground_state": {"method": "r²SCAN+U", "program": "dft", "energy_above_hull_meV_per_atom": 55, "magnetic_order": "antiferromagnetic", "kind_of_order_is_decided_in_this_method": false}, "notes_on_the_results": {"notes": ["The gap of these bands, 0.61 eV, is well under HSE06's, 2.00, but HSE06 can overstate the gaps of such compounds, so either may be the nearer.", "The remaining notes are on the crystal's structure and ground state.", "The crystal's relaxation began in space group Imma with 14 atoms in the primitive cell, and didn't keep that symmetry.", "The magnetic order is undecided, since the lowest states are too close to rank with confidence.", "The gap depends on the order: in r²SCAN+U and on the same k-points, another state, with a net moment of 1.0 μB per formula unit, has a gap that is 0.20 eV narrower."]}, "run_times": {"this_property": ["r²SCAN+U single point with band energies, 6 runs (14 atoms, 245 k-points, spin-polarised): from 35 s (bands at 1 k-point) to 82 s (bands at 288 k-points) on 16 vCPUs (AMD EPYC), summing to 5.8 min.", "BoltzTraP2, band interpolation and Boltzmann transport (14 atoms, 4 bands, 677 irreducible k-points): 14 s on 4 vCPUs (AMD EPYC).", "Together these used 93 vCPU-minutes."]}}